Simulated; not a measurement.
{"formula": "Ba4Nb2O9", "space_group": "P6_3/m", "property": "barrier to an ion's migration", "of": {"ion": "Ba", "charge": 2, "mechanism": "vacancy", "path": "the easiest that leads in all three directions"}, "method": {"name": "r²SCAN in a supercell, on paths from nudged elastic bands in the learned potential PET-MAD", "program": "The DFT code, with UPET 0.3.1 and ASE 3.30 for the paths", "known_error": "For doubly charged ions in crystals without moments we have compared only four barriers with measurements, which plain r²SCAN missed by 0.1 to 0.3 eV, three of them too low."}, "notes": ["The barrier is the least energy, above the lowest form of one isolated vacancy, at which the hops that were found join into one network in three directions. The energy to make the vacancy, its binding to other defects, and zero-point motion are left out.", "The supercell has 90 atoms and repeats every 10.5 Å, with the crystal's lattice held. The vacancy is made by removing Ba²⁺, against a uniform background charge, so no polaron goes with it.", "The potential's own figures come from structures that the learned potential PET-MAD relaxed and DFT didn't. The potential was trained on r²SCAN, and has no notion of charge.", "An element's sites are numbered in the order in which the structure lists them.", "The search follows a limited number of forms and hops, and can miss a lower path.", "Fixed settings of the search for hops, unless a run says otherwise: BFGS relaxes the defect's forms to 0.015 eV/Å or for 150 steps, whichever comes first. Each hop is first relaxed halfway along, in up to 5 of the roomiest ways past the atoms in between. Only hops that may bear on a barrier, and a few more, get a band, by one of those ways. Another way gets one only if its middle lies below that band's top, so a lower way can be missed. A band starts with 5 to 9 images between its ends, and has springs of 1 eV/Å² and the improved tangent. FIRE moves it to 0.3 eV/Å or for 25 steps, and then, with its top image climbing and looser limits for the others, to 0.04 eV/Å or for 80 steps. A band that passes a resting place is split there. A top image that hasn't settled is then moved on its own, by BFGS. A hop is given up if its ends relax to other places, if over 0.12 eV/Å is left on its top image, or if an atom jumps over 2.2 Å between images. In a larger cell BFGS relaxes each form and saddle to 0.01 eV/Å or for 110 steps, with a saddle kept from moving along its band. Any band still running 120 minutes into the search is stopped, and so is any relaxation at 180 minutes.", "The remaining notes are on the crystal's structure and ground state.", "In a wide-gap oxide of Ti, V, Nb, Ta, Mo or W, the gap in r²SCAN is typically 0 to 15% below the measured edge of absorption, by our tests."], "caution": "Some of these results are doubtful; see the notes after them.", "structure": {"cell": {"a": 6.089, "c": 16.547}, "sites": [["Ba", "2a", 0, 0, 0.25], ["Ba", "2b", 0, 0, 0], ["Ba", "4f", "1/3", "2/3", 0.1351], ["Nb", "4f", "1/3", "2/3", 0.6591], ["O", "6h", 0.4733, 0.0431, 0.25], ["O", "12i", 0.1101, 0.3553, 0.6088]], "relaxed_in": "r²SCAN", "starting_structure": "a calculated one from the Materials Project"}, "values": {"barrier_in_all_three_directions_eV": 1.08, "hops_calculated_in_DFT": [{"between": "Ba3 and Ba3", "atoms_move_in_step": false, "atoms_move_by_Å": [4.17, 4.17], "saddle_above_the_lowest_form_eV": 0.97}, {"between": "Ba3 and Ba3", "length_Å": 3.8, "direction": "along c", "saddle_above_the_lowest_form_eV": 1.08}, {"between": "Ba3 and Ba1", "length_Å": 4.0, "saddle_above_the_lowest_form_eV": 1.6}], "neighbours_of_the_moving_ion": {"at_the_limiting_saddle": "3 O at 2.39 Å", "nearest_other_atom_there": "O at 2.83 Å", "nearest_O_there_had_they_not_moved": "1.94 to 2.05 Å", "nearest_O_when_it_is_on_its_lattice_site": "6 at 2.67 to 2.76 Å"}, "by_the_learned_potential_alone": {"barrier_in_all_three_directions_without_size_correction_eV": null, "energies_along_the_limiting_hop_without_size_correction_eV": [0.0, 0.25, 0.92, 1.33, 0.87, 0.23, 0.02], "limiting_hop_bows_by_Å": 0.0}}, "ground_state": {"method": "r²SCAN", "program": "dft", "energy_above_hull_meV_per_atom": 0, "magnetic_order": "none"}, "notes_on_the_results": {"notes": ["As the potential relaxes it in this supercell, without DFT, the vacancy is lowest at Ba3. It is 0.64 eV higher at Ba1. A plain vacancy at Ba2 isn't stable.", "For the vacancy, DFT's energy is that of a structure which the potential relaxed and DFT didn't, since DFT's forces on it were already small.", "The barrier isn't corrected for the strain between the defect and its periodic copies, which is often worth 0.1 eV. The potential's correction, from a cell of 270 atoms (18.3 Å), wasn't applied, since its energies shift there against each other by up to 0.68 eV, which is more than strain would explain, so the cell's size may matter more than usual.", "On the potential's vacancy and saddle, r²SCAN found forces of 0.10 eV/Å (rms). Relaxing the saddle in r²SCAN moved atoms by up to 0.64 Å. That took 12 steps for the saddle.", "The estimated force constants at the limiting saddle (the potential's, updated by DFT's forces) had a second negative curvature, so it was pushed along that mode and relaxed again. That moved the hopping Ba by 0.08 Å and other atoms by up to 0.64 Å, and lowered it by 0.18 eV. The path down from the new saddle wasn't followed, and any size correction is that of the potential's own saddle.", "The defect's lowest form was pushed along its own softest mode and relaxed to the same limit, which didn't lower it, so it was left as it was.", "Of 8 candidate hops, the potential has a finished band for 5. With no correction for the cell's size, it has the limiting hop's top at 1.33 eV. The lowest hops that this calculation left to the potential are one from Ba3 to Ba3, in which 2 atoms move, but not in step, by 4.17 and 4.17 Å, with its top at 1.02 eV; one from Ba3 to Ba1, in which 2 atoms move, but not in step, by 4.17 and 4.14 Å, at 2.30 eV. Those with no finished band include one from Ba3 to Ba3, of 5.69 Å, whose roughly relaxed middle lies at 2.28 eV.", "The easiest path, which crosses the crystal in the ab plane, takes 0.97 eV, by a calculation that rests partly on structures which only the potential relaxed.", "The potential's own barrier has no value, since the top of a hop that may decide the barrier changes from 1.33 to 1.09 eV between supercells of 90 and 270 atoms. Taken as they stand, its energies give 1.33 eV in this supercell.", "In the supercell the potential has 1.02 eV for the saddle that limits its own easiest path, and on the same structures, with no atom moved, a second potential, PET-OMat, has 0.75 eV.", "Fixed settings of DFT's correction of a hop: it takes up to 10 quasi-Newton steps, which start from the potential's force constants and move no atom over 0.2 Å. They end once the next is predicted to change the energy by under 0.02 eV, or 0.06 after the last that is allowed, and that change is added. A saddle whose first forces reach 0.15 eV/Å (rms) is also tested by a step off it, if any step is left. If a saddle's estimated force constants, after its steps in the semilocal functional, have a curvature under −0.1 eV/Å² besides the hop's own, the atoms are pushed along that mode, by 0.15 Å, and again along the softest sideways mode for as long as its estimated curvature is negative, and relaxed for up to 15 more steps, until the next is predicted to change the energy by under 0.005 eV. The new saddle is kept if it converges with much the same unstable mode and moments, hasn't slid along the hop, and lies over 0.015 eV lower. If one is kept, the defect's lowest form is pushed along its softest mode and relaxed likewise, and is also replaced if it ends that much lower."]}, "run_times": {"this_property": ["The learned potential PET-MAD, relaxations and nudged elastic bands for a vacancy's hops, then single points of the smaller cell in PET-OMat (89 atoms, at least 5 paths, minima and saddles relaxed again with 269 atoms): 27 min on 16 vCPUs (Intel Xeon).", "The learned potential PET-MAD, finite-difference Hessian to precondition DFT's steps, 4 runs (89 atoms): 72 s to 2.2 min each on 4 vCPUs (AMD EPYC), summing to 7.0 min.", "r²SCAN single point, 21 runs (89 atoms, 1 k-point, charged cell): 26 to 69 s each on 4 vCPUs, summing to 16 min.", "Together these used 8.8 vCPU-hours."]}}